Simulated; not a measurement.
{"formula": "MnTl2SnPo4", "space_group": "I-42m", "property": "electric field gradients and quadrupole couplings", "method": {"name": "r²SCAN+rVV10", "program": "dft", "known_error": "In our tests on 74 crystals, none a known magnet or with a U, 83 quadrupole couplings lay typically 10% from the measured ones, but small ones can be far off, and in four salts with nearly degenerate d orbitals Fe's Mössbauer splittings were mostly 1.6 to 3 times too large."}, "notes": ["The gradients are for atoms at rest. Vzz is the tensor's principal value of largest size. A coupling is the size of eQVzz/h, for the isotope's tabulated quadrupole moment Q (Stone, IAEA, INDC(NDS)-0833, 2021).", "Spin–orbit coupling is left out, which can move the gradients at and beside Tl, Sn and Po. In our tests it moved some heavy elements' by next to nothing, and Bi's in Bi₂Se₃ by over half.", "We haven't compared a gradient at Tl and Po with measurement, so the known error doesn't cover it.", "The gradients are those of the magnetic state, whose order, uneven filling of the orbitals or slight distortion can give a site a gradient or an asymmetry that the structure's symmetry forbids. Where it makes a site's atoms differ, the largest is given. An NQR line leaves out the hyperfine field of that order, which would split it.", "The remaining notes are on the crystal's structure and ground state.", "Nearly all the compounds of Po from which the hull is built are copies of like elements' compounds, so a missing competing phase is likelier than usual.", "The ground state's band edges weren't searched for again with spin–orbit coupling, so its gap with that may be too wide. The ground state's two gaps alone don't show whether spin–orbit coupling has inverted the bands.", "Without spin–orbit coupling, the gap in r²SCAN+rVV10 of a compound of Pb, Bi or Po can be far wider than the real one, as it is in PbTe and Bi₂Te₃.", "With spin–orbit coupling a gap in r²SCAN+rVV10 is usually too narrow, unless the bands are inverted, so it needn't be nearer the real one than the gap without.", "r²SCAN+rVV10 can choose the wrong magnetic order, or give one to a crystal that really has none."], "values": {"sites": {"Mn": {"Vzz_1e21_V_per_m2": -0.175, "asymmetry": 0.0, "Vzz_axis": "along c", "isotope": "55Mn", "quadrupole_coupling_size_MHz": 1.4, "highest_NQR_line_MHz": 0.419}, "Tl": {"Vzz_1e21_V_per_m2": 2.45, "asymmetry": 0.41}, "Sn": {"Vzz_1e21_V_per_m2": 1.22, "asymmetry": 0.0}, "Po": {"Vzz_1e21_V_per_m2": 95.6, "asymmetry": 0.09}}}, "structure": {"cell": {"a": 8.683, "c": 7.166}, "sites": [["Mn", "2a", 0, 0, 0], ["Tl", "4c", 0, 0.5, 0], ["Sn", "2b", 0, 0, 0.5], ["Po", "8i", 0.1826, 0.1826, 0.2472]], "relaxed_in": "r²SCAN+rVV10", "starting_structure": "a calculated one, made by putting other elements into a structure from the Materials Project or the Crystallography Open Database, with its cell estimated from like compounds, by learned potentials and a fit to DFT's volumes"}, "ground_state": {"method": "r²SCAN+rVV10", "program": "dft", "energy_above_hull_meV_per_atom": 0, "magnetic_order": "antiferromagnetic"}, "notes_on_the_results": {"notes": ["By Löwdin's projections, Mn's d orbitals hold 5.37 electrons, and dxy + dx²−y² − (dxz + dyz)/2 − dz² is −0.01, with z along the axis of Vzz. These counts move charge from anions to cations, so they compare only between sites with like neighbours, and to about 0.03 electron. A positive imbalance makes Vzz more positive, but uneven p orbitals, which aren't counted, often outweigh it."]}, "run_times": {"this_property": ["r²SCAN+rVV10 single point with electric field gradients (16 atoms, 72 k-points, spin-polarised): 34 s on 16 vCPUs (Intel Xeon).", "r²SCAN+rVV10 single point (16 atoms, 72 k-points, spin-polarised): 31 s on 16 vCPUs (AMD EPYC).", "Together these used 17 vCPU-minutes."]}}